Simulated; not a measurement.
{"step": "Ru(dmbd)(CO)3* → Ru(dmbd)(CO)2* + CO*", "covered_by": "dmbd*, 2 in the cell, or 1.3 a nm²", "abbreviations": {"dmbd": "2,3-dimethylbutadiene, C6H10"}, "face": "Ru(0001)", "about": "Part of a network of reactions for the thermal atomic layer deposition of Ru on itself. The slab was cut from the crystal at rev-vdW-DF2's lattice (a = 2.711, c = 4.276 Å), and is 6.4 Å thick, with its lowest 50% of atoms held. In rev-vdW-DF2's tests of this slab with Cl, CO and an adatom, a finer k-mesh than the energies' moved an energy of adsorption by up to 0.01 eV (0.5%), a wider cell (where the site was the same) by 0.01 eV (0.6%), and more held layers by 0.07 eV (3.3%), where the percentages are of those energies' mean size.", "method": "Plane-wave PAW DFT in our DFT code. rev-vdW-DF2 made the structures and vibrations, from starts that learned potentials proposed, and r²SCAN+rVV10, optB88-vdW and RPBE are single points on those structures. optB88-vdW is close kin to rev-vdW-DF2, so their agreement shows little. RPBE has no dispersion, so it binds large fragments too weakly, to the slab and to each other. A star marks what is adsorbed. Energies are electronic, with no zero-point energy unless they say so. PET-MAD ran with D3 dispersion. The slab is Ru100, with its lowest 50 atoms held, in a cell of 1.59 nm² by 25 Å, with a dipole correction. Its k-mesh is 2×2 shifted for structures and 3×3 shifted for energies, which are extrapolated from a Gaussian smearing of 0.2 eV. Each energy had a search for lower electronic states. rev-vdW-DF2's also tested for a magnet, and the other methods have spin only where it found one. In a bond or a structure the slab's atoms are marked (s) and the layer's (l), and z is from the slab's highest atom under the layer alone. Atoms count as bonded within 1.22 times the sum of their covalent radii plus 0.1 Å, and hollows of different stacking aren't told apart. Wavenumbers are with the slab held still, so by the reduced mass the stretch of a bond to one of its atoms is too low, by up to about half where that atom is much the lighter. The layer is held still too, so the stretch of a heavy atom's bond to one of its light atoms can be several times too low. The layer's copies are spectators, and whatever the equation names is added to them. Every structure has that same count, which stay whole on the slab but are arranged anew, and its energy is taken against the layer alone, as its own search arranged it, which needn't be the lowest way. What is added can squeeze the spectators into the rest of a small cell, which can cost more than on a wide face at this coverage. Only a metal atom that is added, bare or in a complex, may bond to spectators, and not if one of its ligands is their like. Any other bond to one counts as another species, and so as another step. Whether such a layer would form, or last at a process's temperature, isn't tested here. Each reactant and product is at its lowest found, in a cell of its own with the whole layer. But Ru(dmbd)(CO)3* was sought by landing the free molecule, so a lower form may lie behind a barrier. A path may pass through such a form, and the values still count from the given one.", "the_layer_alone_in_rev-vdW-DF2": {"copies_by_their_bonds": {"C to 1 Ru (×2); C to 2 Ru; C to 3 Ru; H to 1 Ru (×2)": 1, "C to 1 Ru (×3); C to 3 Ru": 1}}, "search": "The learned potential PET-MAD began 18 scans and 40 guesses with the bonds half made, tried tops in 80 further arrangements of the spectators, and refined the lowest. DFT tried 3 of its lowest paths, and a lower one may exist. Moves between sites, of the spectators too, are taken to be faster than the step.", "known_errors": ["Against 15 barriers of small molecules on Ru, Rh, Ir and NiAl, derived from measurements (three are those of functionals that match molecular beams, one of them RPBE), the mean absolute error was 0.41 eV (46% of the mean size) in rev-vdW-DF2, 0.50 (55%) in r²SCAN+rVV10, 0.35 (39%) in optB88-vdW and 0.16 (18%) in RPBE. On average rev-vdW-DF2 put the 7 from the gas 0.56 eV (77%) too low, the 5 splittings on the surface 0.29 eV (31%) too low and the 3 recombinations 0.28 eV (22%) too high. In rev-vdW-DF2, 29 differences between them of over 0.2 eV (0.87 on average) were 58% off, and 86% had the right sign. So rev-vdW-DF2 missed our pass mark (0.2 eV and 25%, with differences under 50% off and 85% right in sign). RPBE met it. Trends between faces are barely tested. No measured case had a halogen, a precursor or a large ligand, or was on Mo or a silicide.", "In all 26 whole reactions that were checked against tabulated enthalpies (of metal halides, carbonyls and RuO₄), all four methods put the way from the gaseous precursor to the film too far uphill, by a mean 1.6 to 1.9 eV a molecule (47% to 57% of the mean size). Their spread doesn't show this error, and how it's shared among the steps is unknown.", "That check is of clean faces. Among spectators only two values were checked, water's binding among O on Ru and CO's barrier to burning among O on Rh (with 0.44 of a layer, against the measured 0.5), and the mean absolute error was 0.18 eV (20% of the mean size) in rev-vdW-DF2, 0.33 (37%) in r²SCAN+rVV10, 0.18 (21%) in optB88-vdW and 0.27 (30%) in RPBE. These are too few for a pass.", "A lower arrangement may exist. A fragment that is no step's reactant has seldom had such a start.", "Of 161 random states and tops on covered faces, a search twice as long from another seed found one lower by over 0.1 eV for 29 (18%), by 1.12 eV at most, and only a higher one for 25. It found one for 1 of the 2 that had none.", "In 14 random cases with no spin in the narrower cells, VASP's r²SCAN+rVV10 gave the saddles' heights over their two ends within 0.008 eV of this program's on average (1.0% of their mean size), and 0.04 eV at worst."], "outcome": "The top is a saddle that was converged on DFT's forces, with a negative curvature along its mode. DFT relaxations from its two sides gave the structures before and after it. Those could stop at 0.05 eV/Å, so either may be a shelf and no true minimum. The Ru–O distance is already 2.39 Å in the minimum before this saddle, which is past what counts as a bond. DFT also followed that first stretch, and its top lies 0.16 eV lower in rev-vdW-DF2, though that is no converged saddle.", "top_above_the_reactants_eV": {"covered": {"rev-vdW-DF2": 0.17, "r²SCAN+rVV10": 0.21, "optB88-vdW": 0.1, "RPBE": -0.02, "range": "0.23 eV, 184% of their mean size (0.11 eV without RPBE)"}, "clean": {"rev-vdW-DF2": 0.2, "r²SCAN+rVV10": 0.17, "optB88-vdW": 0.27, "RPBE": -0.03}}, "top_above_the_free_molecule_eV": {"covered": {"rev-vdW-DF2": -3.56, "r²SCAN+rVV10": -4.11, "optB88-vdW": -3.58, "RPBE": -0.57, "range": "3.54 eV, 120% of their mean size (0.55 eV without RPBE)", "signs": "agree"}, "clean": {"rev-vdW-DF2": -3.56, "r²SCAN+rVV10": -4.22, "optB88-vdW": -3.36, "RPBE": -0.95}}, "rise_of_the_top_from_the_clean_face_eV": {"rev-vdW-DF2": 0.0, "r²SCAN+rVV10": 0.11, "optB88-vdW": -0.22, "RPBE": 0.38, "range": "0.60 eV, 338% of their mean size (0.33 eV without RPBE)", "signs": "differ"}, "entrance": "PET-MAD pressed the molecule through the layer onto the slab and lifted it off in several ways, and DFT relaxed only the highest point of the lowest one or two, with the height of its centre held and springs that keep its bonds from stretching far, which can raise it. A point whose layer then moved by over 0.8 Å is passed over, so the easiest way in may be lower. It lay 2.7 Å from the slab, and at -0.56 eV against the free molecule in rev-vdW-DF2. So no clear barrier over the gas was seen, but the potential may hide one further in. The layer moved by up to 0.7 Å in that relaxation, so a point further in may lie higher.", "rates": {"about": "By transition-state theory, at kT/h over the highest in free energy of the top and the two sides, with no tunnelling, diffusion or count of equivalent paths. Where two fragments meet, a constant is per site, and is to be multiplied by both coverages. The adsorbate's atoms vibrate harmonically on a rigid slab, with imaginary modes and those under 50 cm⁻¹ raised to that, which understates the entropy of what is loosely bound. They leave out the layer's own vibrations and the entropy of its arrangements. The products apart have no energy here, so no rise to them is counted.", "°C": [200, 300, 400], "forward": {"rev-vdW-DF2_zero_point_change_to_the_top_eV": -0.05, "rev-vdW-DF2_prefactor_over_the_top_at_300_°C_per_s": "2.9e+13", "log10_rate_constant_per_s": {"rev-vdW-DF2": [12.2, 12.4, 12.7], "r²SCAN+rVV10": [11.7, 12.1, 12.3], "optB88-vdW": [12.9, 13.0, 13.1], "RPBE": [13.0, 13.1, 13.1], "range": [1.3, 1.0, 0.8], "range_without_RPBE": [1.2, 0.9, 0.8]}}, "from_the_gas": {"about": "Of an ideal gas that is trapped at every collision, and then either leaves or takes this step, on 15 sites a nm². It assumes a free way to where the path begins, which may be a ready hole in the layer, so the real chance may be orders of magnitude lower.", "collisions_per_site_and_s_at_10_Pa": [4900.0, 4500.0, 4100.0], "log10_chance_per_collision_if_the_way_in_is_free": {"rev-vdW-DF2": [0.0, 0.0, 0.0], "r²SCAN+rVV10": [0.0, 0.0, 0.0], "optB88-vdW": [0.0, 0.0, 0.0], "RPBE": [-1.6, -2.6, -3.2], "range": [1.6, 2.6, 3.2], "range_without_RPBE": [0.0, 0.0, 0.0]}}}, "in_rev-vdW-DF2": {"apart": {"Ru(dmbd)(CO)3*": "Ru to 3 Ru; C to 1 Ru (×2); C to 3 Ru; C to 2 Ru; O to 1 Ru"}, "along_the_path": {"before": {"eV_against_the_top_on_the_structures_mesh": -0.16, "parting_Ru1–O19_Å": 2.39, "bonded": "Ru to 3 Ru; C to 1 Ru (×3); C to 3 Ru"}, "top": {"eV_against_the_top_on_the_structures_mesh": 0.0, "parting_Ru1–O19_Å": 3.13, "bonded": "Ru to 3 Ru; C to 1 Ru (×3); C to 2 Ru"}, "after": {"eV_against_the_top_on_the_structures_mesh": -0.19, "parting_Ru1–O19_Å": 4.1, "bonded": "Ru to 3 Ru; C to 1 Ru (×3); C to 3 Ru"}}, "at_the_top": {"bonds_to_the_slab_Å": {"Ru1–Ru(s)": [2.65, 2.67, 2.75], "C11–Ru(s)": [2.24], "C18–Ru(s)": [1.99, 2.08], "C20–Ru(s)": [2.0], "C22–Ru(s)": [2.08]}, "own_bonds_Å": {"Ru1–C2": 2.21, "Ru1–C5": 2.2, "C2–C5": 1.42, "C5–C6": 1.5, "Ru1–C10": 2.28, "C5–C10": 1.45, "C10–C11": 1.48, "C10–C14": 1.51, "C18–O19": 1.2, "Ru1–C20": 1.95, "C20–O21": 1.22, "Ru1–C22": 2.04, "C22–O23": 1.19}, "bader_charge_e": -1.26, "bader_charges_e": {"Ru1": 0.55, "C2": -0.16, "C5": -0.06, "C6": 0.04, "C10": -0.09, "C11": -0.17, "C14": 0.02, "C18": 0.58, "O19": -1.11, "C20": 0.6, "O21": -1.14, "C22": 0.7, "O23": -1.13}, "work_function_eV": {"the_layer_alone": 4.05, "with_it": 4.12}, "wavenumbers_cm-1": "81i 64 74 83 93 101 127 154 157 161 167 177 184 206 225 229 263 267 273 321 358 368 381 386 394 408 419 434 451 454 510 530 550 588 699 704 867 877 933 955 968 988 1009 1012 1153 1180 1307 1327 1348 1362 1374 1388 1410 1432 1434 1465 1545 1648 1729 2773 2903 2922 2931 2978 3010 3044 3065 3072 3125", "to_the_nearest_spectators_Å": ["H12–H(l) 2.15", "O21–H(l) 2.44"], "structure_Å": "Ru1 0.00 0.00 2.11; C2 0.36 0.02 4.28; H3 -0.19 0.71 4.92; H4 1.44 0.16 4.28; C5 -0.25 -1.21 3.93; C6 -1.59 -1.56 4.51; H7 -2.22 -2.16 3.85; H8 -2.16 -0.66 4.79; H9 -1.42 -2.15 5.43; C10 0.44 -2.06 2.98; C11 -0.26 -3.11 2.20; H12 0.14 -4.11 2.43; H13 -1.35 -3.12 2.36; C14 1.92 -2.33 3.17; H15 2.02 -3.27 3.76; H16 2.47 -1.54 3.68; H17 2.43 -2.51 2.20; C18 3.19 0.41 1.40; O19 3.05 0.51 2.59; C20 -1.91 -0.19 1.74; O21 -2.99 -0.07 2.31; C22 0.11 2.04 2.10; O23 0.18 2.93 2.90; Ru(s) 1.37 -0.58 -0.08; Ru(s) 0.03 1.81 0.04; Ru(s) -1.33 -0.59 -0.13; Ru(s) 0.02 -2.94 -0.02; Ru(s) 4.10 -0.57 -0.07; Ru(s) 2.77 1.83 -0.06; H(l) -0.09 -6.24 2.41; H(l) -4.43 -1.93 2.97"}}, "notes": ["Where a top lies below the reactants or the products, the barrier is only the rise to the higher of those."], "doubts": ["Some of these results are doubtful; see the notes after them."], "notes_on_the_results": {"doubts": ["Ru(dmbd)(CO)3* has a ligand that touches its Ru only by another atom than the usual C, which is 2.71 Å away.", "Ru(dmbd)(CO)3* on the clean face has a ligand that touches its Ru only by another atom than the usual C, which is 2.70 Å away.", "In rev-vdW-DF2 1 of 4 starts of Ru(dmbd)(CO)3* on the clean face didn't stay as they were. The lowest of those became Ru(dmbd)(CO)2* + CO*, 0.15 eV above the given state, which may be short-lived."]}, "run_times": ["a search for a fragment's layers with the learned potential PET-MAD (212 atoms): 4,407 s on 16 vCPUs (AMD EPYC).", "anneals by molecular dynamics, and relaxations with a learned potential, and not DFT (132 atoms): 113 s on one shared H100.", "relaxations with a learned potential, and not DFT (132 atoms): 1 s on one shared H100.", "rev-vdW-DF2 relaxation of a slab in our DFT code, 4 runs (132 atoms): 158 to 423 s each on 16 vCPUs (AMD EPYC).", "a run of our DFT code that needed more memory (132 atoms): 815 s on 16 vCPUs (AMD EPYC).", "rev-vdW-DF2 single point on a slab in our DFT code, with a search for lower electronic states (132 atoms): 463 s on 32 vCPUs (AMD EPYC).", "a search for a fragment's poses with the learned potential PET-MAD (123 atoms): 978 s on 16 vCPUs (AMD EPYC).", "a search for a step's saddles with the learned potential PET-MAD, 2 runs (123 to 155 atoms): 1,497 to 3,241 s each on 16 vCPUs (AMD EPYC, Intel Xeon).", "a search for a fragment's poses among spectators with the learned potential PET-MAD (155 atoms): 2,826 s on 16 vCPUs (Intel Xeon).", "rev-vdW-DF2 search for a saddle and its ends in our DFT code, with the learned potential PET-MAD choosing the steps, 2 runs (155 atoms): 2,459 to 3,362 s each on 16 vCPUs (Intel Xeon).", "r²SCAN+rVV10 single point on a slab in our DFT code, with a search for lower electronic states, 2 runs (132 to 155 atoms): 349 to 374 s each on 16 vCPUs (AMD EPYC).", "optB88-vdW single point on a slab in our DFT code, with a search for lower electronic states, 2 runs (132 to 155 atoms): 102 to 224 s each on 16 vCPUs (AMD EPYC, Intel Xeon).", "RPBE single point on a slab in our DFT code, with a search for lower electronic states, 2 runs (132 to 155 atoms): 103 to 162 s each on 16 vCPUs (AMD EPYC, Intel Xeon).", "rev-vdW-DF2 single point on a slab in our DFT code, with a search for lower electronic states, 2 runs (132 to 155 atoms): 83 to 1,081 s each on 16 vCPUs (AMD EPYC).", "rev-vdW-DF2 force constants of an adsorbate by finite differences in our DFT code, 4 runs (155 atoms): 1,255 to 4,871 s each on 16 vCPUs (AMD EPYC, Intel Xeon)."]}